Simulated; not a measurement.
{"material": "Be on c-BN(110)", "family": "contacts to nitride semiconductors", "design": {"semiconductor": "c-BN", "face": "(110)", "contact": "Be"}, "name": "Be on c-BN(110)", "semiconductor": "c-BN", "semiconductor_face": "(110)", "contact": "Be", "contact_structure": "hcp", "contact_space_group": "P6_3/mmc", "spin": "none, so any magnetic order is left out", "terminating_element": null, "segregated_element": null, "method": "Periodic cells of alternating semiconductor and contact, each with two interfaces and its own orientation of the contact, which takes the strain. The learned potential PET-MAD chose each cell's endings and arrangement. Our DFT code then relaxed all but the semiconductor's middle in r²SCAN (PAW, 480 eV). A barrier joins r²SCAN's Fermi level to the bulk's HSE06 band edges through the electrostatic potential in that middle, with spin–orbit coupling in the valence edge. It and the interface energy are means of the cell's two interfaces. The interface energy is against the bulk semiconductor and the strained contact, whose strain energy is the learned potential's, at the chemical potentials given, which are in the middle of any range that is left free, and against the pure element for any added atoms. That with no reservoir has each cell at the potentials that favour it least, of those that the two crystals allow. A relaxation has settled once its forces are under 0.12 eV/Å and the next step promises under 0.03 eV, or once they are under 0.35 eV/Å and two steps have gained under 0.03 eV.", "check_against_measurements": {"summary": "This method failed its comparison with measurements on such contacts. Against published electron barriers of 13 contacts on GaN and AlN, it was 1.16 eV off (root mean square), though studies of n-type and p-type layers differ by more than that among themselves. Within one study, the difference between two contacts was 1.00 eV off, which is worse than the 0.42 eV of predicting none. AlGaN₂, BN, most compounds and interface energies are unchecked. That comparison came before the search was made to favour stoichiometric faces, and a rerun of most of its cases was still worse than predicting none. The calculated gaps of GaN and AlN are 3.15 and 5.61 eV, against a measured 3.43 (Liu et al., MRS Proceedings) and 6.02 (Physical Review B 82, 075208, 2010). So these values are this method's, and aren't known to be a real contact's.", "properties": {}}, "notes": ["every interface is clean and at 0 K; the search lets the outer 3 to 4 Å of each crystal mix, which for a reactive metal can take up most or all of the contact, as that may be only 11 Å thick", "the search is short and can miss the lowest arrangement, and the barriers have no image lowering or band bending", "the k-mesh is shifted to leave out the zone's centre, so states at a band's very edge aren't sampled; a negative barrier means that the Fermi level lies in the band, and its size is rough", "VASP supplied the band edges' small steps from the k-mesh to the true extrema, and the spin–orbit shift", "in choosing the cells, any more or less N than a stoichiometric face has was priced at whichever end of the semiconductor's range of chemical potentials favours it least"], "caution": "Some of these results are doubtful; see the notes after them.", "electron_barrier_eV": 2.94, "hole_barrier_eV": 2.84, "hse06_band_gap_eV": 5.78, "interface_energy_J_per_m2": 3.0, "interface_energy_with_no_reservoir_J_per_m2": 3.51, "values_are": "means over the cells", "cells_without_a_result": 0, "barrier_standard_error_eV": 0.3, "barrier_standard_error_is": "from the difference between a cell's two interfaces", "chemical_potentials_against_the_elements_eV": {"B": -1.32, "N": -1.32, "Be": 0.0}, "cells": [{"contact_face": "(10-11)", "contact_strains_percent": [5.4, -4.9], "area_angstrom2": 36.9, "formula": "B51Be60N52", "electron_barrier_eV": 2.85, "hole_barrier_eV": 2.93, "interface_energy_J_per_m2": 3.05, "rough_electron_barriers_at_the_semiconductors_upper_and_lower_faces_from_the_field_in_its_middle_eV": [3.78, 1.92], "k_mesh": [6, 4, 1], "largest_force_eV_per_angstrom": 0.297, "relaxation_settled": true, "thickest_mixed_layer_angstrom": 0.2, "contact_atoms": 60, "contact_atoms_over_3.6_angstrom_from_the_semiconductors": 38, "structure_from_the_learned_potential": {"lattice_angstrom": [[5.11, 0.0, 0.0], [0.0, 7.227, 0.0], [-1.611, -1.275, 30.747]], "species": ["Be", "Be", "Be", "Be", "Be", "Be", "Be", "Be", "Be", "Be", "Be", "Be", "Be", "N", "N", "B", "N", "N", "B", "B", "B", "N", "N", "N", "N", "B", "B", "B", "B", "N", "N", "N", "B", "N", "B", "B", "B", "N", "N", "N", "N", "B", "B", "B", "B", "N", "N", "N", "N", "B", "B", "B", "B", "N", "N", "N", "N", "B", "B", "B", "B", "N", "N", "N", "N", "B", "B", "B", "B", "N", "N", "N", "N", "B", "B", "B", "B", "N", "N", "N", "N", "B", "B", "B", "B", "N", "N", "N", "N", "B", "B", "B", "B", "B", "N", "N", "B", "B", "N", "N", "B", "N", "B", "N", "B", "B", "N", "B", "N", "B", "Be", "N", "N", "B", "B", "N", "N", "Be", "Be", "Be", "Be", "Be", "Be", "Be", "Be", "Be", "Be", "Be", "Be", "Be", "Be", "Be", "Be", "Be", "Be", "Be", "Be", "Be", "Be", "Be", "Be", "Be", "Be", "Be", "Be", "Be", "Be", "Be", "Be", "Be", "Be", "Be", "Be", "Be", "Be", "Be", "Be", "Be", "Be", "Be", "Be", "Be", "Be"], "cartesian_positions_angstrom": [[1.403, 3.144, -11.735], [2.619, 4.989, -11.722], [0.096, 1.344, -11.659], [3.929, 6.738, -11.616], [2.358, 1.04, -11.58], [4.917, 4.68, -11.578], [3.45, 2.928, -11.452], [1.052, 6.543, -11.374], [5.062, 3.027, -10.299], [1.277, 4.604, -9.99], [3.818, 1.401, -9.955], [3.756, 4.647, -9.918], [1.281, 1.554, -9.886], [3.829, 0.758, -8.36], [1.289, 0.775, -8.345], [0.008, 3.616, -8.341], [3.816, 4.481, -8.261], [1.298, 4.473, -8.28], [0.004, 0.108, -8.075], [2.556, 3.759, -8.061], [2.559, 0.101, -8.056], [2.56, 2.649, -7.076], [0.004, 2.658, -7.077], [5.113, 6.281, -7.053], [2.559, 6.282, -7.035], [3.838, 5.402, -7.014], [1.28, 5.397, -7.026], [1.272, 1.796, -7.005], [3.847, 1.799, -7.013], [1.279, 4.495, -5.757], [3.839, 4.502, -5.751], [1.278, 0.892, -5.747], [0.003, 3.594, -5.743], [3.836, 0.89, -5.758], [2.561, 3.614, -5.707], [2.557, -0.004, -5.707], [0.004, -0.004, -5.71], [0.002, 6.311, -4.481], [-0.002, 2.705, -4.481], [2.56, 6.313, -4.474], [2.554, 2.703, -4.474], [1.272, 1.812, -4.452], [3.837, 5.413, -4.454], [1.282, 5.414, -4.461], [3.836, 1.808, -4.456], [3.832, 4.517, -3.194], [3.832, 0.903, -3.194], [1.278, 4.517, -3.194], [1.278, 0.903, -3.194], [0.0, 0.0, -3.194], [0.0, 3.613, -3.194], [2.555, 0.0, -3.194], [2.555, 3.613, -3.194], [0.0, 6.323, -1.916], [0.0, 2.71, -1.916], [2.555, 6.323, -1.916], [2.555, 2.71, -1.916], [1.278, 1.807, -1.916], [1.278, 5.42, -1.916], [3.832, 1.807, -1.916], [3.832, 5.42, -1.916], [1.278, 0.903, -0.639], [1.278, 4.517, -0.639], [3.832, 0.903, -0.639], [3.832, 4.517, -0.639], [2.555, 3.613, -0.639], [2.555, 7.227, -0.639], [5.11, 3.613, -0.639], [5.11, 7.227, -0.639], [2.555, 2.71, 0.639], [2.555, 6.323, 0.639], [0.0, 2.71, 0.639], [0.0, 6.323, 0.639], [3.832, 5.42, 0.639], [3.832, 1.807, 0.639], [1.278, 5.42, 0.639], [1.278, 1.807, 0.639], [3.832, 4.517, 1.916], [3.832, 0.903, 1.916], [1.278, 4.517, 1.916], [1.278, 0.903, 1.916], [0.0, 0.0, 1.916], [0.0, 3.613, 1.916], [2.555, 0.0, 1.916], [2.555, 3.613, 1.916], [0.0, 6.323, 3.194], [0.0, 2.71, 3.194], [2.555, 6.323, 3.194], [2.555, 2.71, 3.194], [1.278, 1.807, 3.194], [1.278, 5.42, 3.194], [3.832, 1.807, 3.194], [3.832, 5.42, 3.194], [-0.004, 3.633, 4.437], [1.265, 0.889, 4.46], [3.843, 0.887, 4.466], [2.554, 3.604, 4.454], [0.001, -0.012, 4.466], [1.278, 4.52, 4.489], [3.825, 4.527, 4.479], [2.554, -0.002, 4.472], [2.552, 2.649, 5.66], [1.286, 1.829, 5.706], [5.102, 2.709, 5.73], [3.815, 1.822, 5.727], [3.834, 5.43, 5.798], [0.004, 6.323, 5.797], [1.273, 5.427, 5.799], [2.546, 6.307, 5.824], [5.104, 3.781, 6.77], [2.559, 3.673, 6.884], [1.287, 0.968, 6.967], [3.827, 0.934, 6.985], [2.552, 0.119, 6.984], [0.006, 0.116, 6.994], [1.213, 4.456, 7.075], [3.894, 4.476, 7.093], [3.846, 5.283, 8.528], [1.342, 1.246, 8.594], [3.835, 0.826, 8.664], [1.283, 4.893, 8.652], [0.235, 6.675, 9.029], [2.362, 6.636, 9.142], [1.391, 3.074, 10.229], [0.157, 1.253, 10.366], [2.646, 4.899, 10.359], [3.973, 6.724, 10.51], [4.98, 4.734, 10.455], [2.392, 1.082, 10.513], [3.684, 2.894, 10.472], [1.088, 6.491, 10.806], [3.946, 1.096, 12.113], [0.123, 2.875, 12.047], [1.372, 4.677, 12.109], [2.685, 6.496, 12.159], [2.29, 2.614, 12.275], [3.588, 4.41, 12.294], [4.828, 6.207, 12.413], [1.017, 0.809, 12.375], [3.87, 2.656, 13.788], [0.032, 4.452, 13.835], [1.311, 6.266, 13.846], [2.6, 0.859, 13.846], [2.203, 4.154, 14.062], [3.477, 5.945, 14.108], [4.747, 0.54, 14.099], [0.93, 2.341, 14.041], [3.776, 4.208, 15.548], [5.055, 6.02, 15.578], [1.23, 0.612, 15.55], [2.5, 2.409, 15.543], [2.111, 5.711, 15.816], [3.385, 0.284, 15.814], [4.673, 2.097, 15.791], [0.836, 3.908, 15.796], [3.696, 5.771, 17.321], [4.967, 0.342, 17.283], [1.13, 2.161, 17.311], [2.414, 3.978, 17.291], [2.033, 7.265, 17.504], [3.302, 1.868, 17.529], [4.581, 3.687, 17.488], [0.757, 5.48, 17.559]]}, "structure_relaxed_in_r2scan": {"lattice_angstrom": [[5.11, 0.0, 0.0], [0.0, 7.227, 0.0], [-1.678, -1.146, 30.75]], "species": ["Be", "Be", "Be", "Be", "Be", "Be", "Be", "Be", "Be", "Be", "Be", "Be", "Be", "N", "N", "B", "N", "N", "B", "B", "B", "N", "N", "N", "N", "B", "B", "B", "B", "N", "N", "N", "B", "N", "B", "B", "B", "N", "N", "N", "N", "B", "B", "B", "B", "N", "N", "N", "N", "B", "B", "B", "B", "N", "N", "N", "N", "B", "B", "B", "B", "N", "N", "N", "N", "B", "B", "B", "B", "N", "N", "N", "N", "B", "B", "B", "B", "N", "N", "N", "N", "B", "B", "B", "B", "N", "N", "N", "N", "B", "B", "B", "B", "B", "N", "N", "B", "B", "N", "N", "B", "N", "B", "N", "B", "B", "N", "B", "N", "B", "Be", "N", "N", "B", "B", "N", "N", "Be", "Be", "Be", "Be", "Be", "Be", "Be", "Be", "Be", "Be", "Be", "Be", "Be", "Be", "Be", "Be", "Be", "Be", "Be", "Be", "Be", "Be", "Be", "Be", "Be", "Be", "Be", "Be", "Be", "Be", "Be", "Be", "Be", "Be", "Be", "Be", "Be", "Be", "Be", "Be", "Be", "Be", "Be", "Be", "Be", "Be"], "cartesian_positions_angstrom": [[1.462, 3.062, -11.715], [2.685, 4.917, -11.707], [0.162, 1.253, -11.558], [4.002, 6.662, -11.644], [2.416, 0.978, -11.522], [4.935, 4.634, -11.507], [3.592, 2.811, -11.561], [1.117, 6.425, -11.454], [5.128, 2.972, -10.292], [1.378, 4.41, -9.907], [3.777, 1.584, -9.853], [3.596, 4.114, -9.834], [1.596, 1.922, -9.75], [3.839, 0.795, -8.346], [1.305, 0.835, -8.342], [-0.011, 3.678, -8.346], [3.812, 4.512, -8.244], [1.26, 4.53, -8.241], [0.022, 0.138, -8.089], [2.522, 3.667, -8.262], [2.56, 0.124, -8.059], [2.554, 2.685, -7.028], [-0.004, 2.681, -7.054], [5.118, 6.326, -7.04], [2.554, 6.318, -7.023], [3.831, 5.418, -7.063], [1.273, 5.418, -7.052], [1.276, 1.832, -7.012], [3.836, 1.83, -7.018], [1.277, 4.517, -5.754], [3.838, 4.516, -5.759], [1.275, 0.901, -5.742], [0.002, 3.611, -5.761], [3.837, 0.9, -5.743], [2.557, 3.619, -5.748], [2.555, 0.006, -5.713], [0.002, -0.001, -5.717], [-0.002, 6.316, -4.473], [0.0, 2.703, -4.477], [2.558, 6.318, -4.474], [2.556, 2.711, -4.474], [1.28, 1.813, -4.459], [3.833, 5.405, -4.473], [1.277, 5.41, -4.47], [3.83, 1.814, -4.46], [3.832, 4.517, -3.194], [3.832, 0.903, -3.194], [1.278, 4.517, -3.194], [1.278, 0.903, -3.194], [0.0, 0.0, -3.194], [0.0, 3.613, -3.194], [2.555, 0.0, -3.194], [2.555, 3.613, -3.194], [0.0, 6.323, -1.916], [0.0, 2.71, -1.916], [2.555, 6.323, -1.916], [2.555, 2.71, -1.916], [1.278, 1.807, -1.916], [1.278, 5.42, -1.916], [3.832, 1.807, -1.916], [3.832, 5.42, -1.916], [1.278, 0.903, -0.639], [1.278, 4.517, -0.639], [3.832, 0.903, -0.639], [3.832, 4.517, -0.639], [2.555, 3.613, -0.639], [2.555, 7.227, -0.639], [5.11, 3.613, -0.639], [5.11, 7.227, -0.639], [2.555, 2.71, 0.639], [2.555, 6.323, 0.639], [0.0, 2.71, 0.639], [0.0, 6.323, 0.639], [3.832, 5.42, 0.639], [3.832, 1.807, 0.639], [1.278, 5.42, 0.639], [1.278, 1.807, 0.639], [3.832, 4.517, 1.916], [3.832, 0.903, 1.916], [1.278, 4.517, 1.916], [1.278, 0.903, 1.916], [0.0, 0.0, 1.916], [0.0, 3.613, 1.916], [2.555, 0.0, 1.916], [2.555, 3.613, 1.916], [0.0, 6.323, 3.194], [0.0, 2.71, 3.194], [2.555, 6.323, 3.194], [2.555, 2.71, 3.194], [1.278, 1.807, 3.194], [1.278, 5.42, 3.194], [3.832, 1.807, 3.194], [3.832, 5.42, 3.194], [-0.004, 3.641, 4.443], [1.273, 0.895, 4.461], [3.84, 0.891, 4.464], [2.555, 3.61, 4.469], [0.003, 0.001, 4.484], [1.278, 4.53, 4.474], [3.827, 4.535, 4.474], [2.556, 0.003, 4.484], [2.558, 2.658, 5.664], [1.291, 1.829, 5.732], [5.107, 2.722, 5.721], [3.821, 1.826, 5.739], [3.833, 5.434, 5.796], [0.002, 6.325, 5.789], [1.279, 5.431, 5.807], [2.556, 6.311, 5.806], [5.104, 3.784, 6.766], [2.564, 3.649, 6.905], [1.284, 0.955, 6.977], [3.831, 0.938, 6.974], [2.558, 0.094, 7.028], [-0.0, 0.099, 7.022], [1.219, 4.453, 7.062], [3.893, 4.484, 7.069], [3.841, 5.328, 8.467], [1.34, 1.232, 8.59], [3.827, 0.824, 8.621], [1.278, 4.951, 8.612], [0.212, 6.678, 9.017], [2.371, 6.647, 9.079], [1.377, 3.077, 10.198], [0.141, 1.263, 10.358], [2.626, 4.894, 10.306], [3.944, 6.729, 10.508], [5.025, 4.758, 10.404], [2.409, 1.116, 10.501], [3.714, 2.915, 10.438], [1.131, 6.539, 10.765], [3.949, 1.136, 12.097], [0.124, 2.915, 12.049], [1.373, 4.724, 12.088], [2.69, 6.559, 12.164], [2.314, 2.681, 12.263], [3.614, 4.48, 12.251], [4.844, 6.27, 12.412], [1.035, 0.854, 12.356], [3.887, 2.712, 13.781], [0.041, 4.498, 13.807], [1.324, 6.32, 13.853], [2.613, 0.911, 13.838], [2.206, 4.194, 14.044], [3.474, 5.994, 14.128], [4.751, 0.589, 14.096], [0.931, 2.389, 14.046], [3.767, 4.246, 15.554], [5.07, 6.073, 15.586], [1.237, 0.655, 15.543], [2.509, 2.443, 15.52], [2.093, 5.758, 15.844], [3.383, 0.315, 15.818], [4.661, 2.127, 15.787], [0.836, 3.944, 15.788], [3.693, 5.806, 17.284], [4.952, 0.364, 17.297], [1.104, 2.19, 17.298], [2.412, 4.01, 17.313], [2.049, 7.309, 17.529], [3.319, 1.904, 17.528], [4.576, 3.748, 17.514], [0.751, 5.513, 17.587]]}}, {"contact_face": "(10-11)", "contact_strains_percent": [5.0, -4.5], "area_angstrom2": 46.2, "formula": "B73Be79N75", "electron_barrier_eV": 3.09, "hole_barrier_eV": 2.69, "interface_energy_J_per_m2": 3.06, "k_mesh": [6, 4, 1], "largest_force_eV_per_angstrom": 0.343, "relaxation_settled": true, "thickest_mixed_layer_angstrom": 0.2, "contact_atoms": 79, "contact_atoms_over_3.6_angstrom_from_the_semiconductors": 45, "structure_from_the_learned_potential": {"lattice_angstrom": [[2.555, 3.613, 0.0], [-7.665, 7.227, 0.0], [-2.917, -0.185, 33.209]], "species": ["Be", "Be", "Be", "Be", "Be", "Be", "Be", "Be", "Be", "Be", "Be", "Be", "Be", "Be", "Be", "Be", "Be", "Be", "Be", "N", "N", "N", "N", "Be", "N", "B", "B", "B", "B", "N", "B", "B", "N", "B", "N", "B", "N", "B", "N", "N", "B", "B", "N", "N", "N", "B", "N", "B", "B", "B", "B", "N", "B", "N", "B", "N", "B", "N", "N", "B", "B", "B", "N", "N", "B", "N", "N", "B", "N", "N", "N", "N", "N", "N", "B", "B", "B", "B", "B", "N", "N", "N", "N", "N", "B", "B", "B", "B", "B", "N", "N", "N", "N", "N", "B", "B", "B", "B", "B", "N", "N", "N", "N", "N", "B", "B", "B", "B", "B", "N", "N", "N", "N", "N", "B", "B", "B", "B", "B", "N", "N", "N", "N", "N", "B", "B", "B", "B", "B", "N", "N", "B", "N", "N", "B", "B", "B", "B", "N", "B", "B", "N", "N", "B", "B", "N", "B", "N", "N", "N", "B", "N", "B", "B", "N", "B", "N", "B", "N", "B", "B", "B", "B", "N", "Be", "N", "N", "N", "N", "Be", "Be", "Be", "Be", "Be", "Be", "Be", "Be", "Be", "Be", "Be", "Be", "Be", "Be", "Be", "Be", "Be", "Be", "Be", "Be", "Be", "Be", "Be", "Be", "Be", "Be", "Be", "Be", "Be", "Be", "Be", "Be", "Be", "Be", "Be", "Be", "Be", "Be", "Be", "Be", "Be", "Be", "Be", "Be", "Be", "Be", "Be", "Be", "Be", "Be", "Be", "Be", "Be", "Be", "Be", "Be", "Be", "Be"], "cartesian_positions_angstrom": [[-5.044, 4.862, -13.098], [-4.565, 9.277, -13.09], [1.118, 2.741, -13.014], [-0.948, 3.366, -12.964], [-2.982, 4.146, -12.962], [-5.353, 7.073, -12.962], [0.26, 0.643, -12.964], [-3.305, 6.314, -12.81], [-1.259, 5.668, -12.736], [0.753, 4.888, -12.671], [-3.954, 7.926, -11.659], [-5.964, 8.397, -11.546], [-0.122, 2.069, -11.273], [-2.415, 2.81, -11.211], [-4.935, 5.947, -11.16], [-5.133, 10.483, -11.164], [-0.604, 4.202, -11.049], [-1.994, 7.345, -11.06], [-2.54, 5.171, -11.015], [-5.211, 10.008, -9.604], [-2.468, 6.292, -9.599], [-0.068, 2.693, -9.587], [-5.011, 6.344, -9.581], [-3.848, 9.129, -9.512], [-2.54, 2.646, -9.498], [-1.24, 5.395, -9.492], [1.253, 1.901, -9.55], [-3.804, 5.507, -9.475], [-1.297, 1.947, -9.3], [-6.395, 8.125, -8.353], [-5.081, 7.24, -8.341], [0.002, -0.003, -8.321], [-3.815, 4.51, -8.289], [-2.547, 7.239, -8.282], [1.268, 4.499, -8.28], [-2.56, 3.624, -8.263], [-3.813, 8.083, -8.264], [-0.016, 3.63, -8.26], [-1.282, 4.488, -8.247], [-5.112, 9.925, -7.038], [1.286, 1.795, -7.032], [-3.822, 9.018, -7.019], [-5.115, 6.319, -7.033], [-2.542, 6.312, -7.012], [0.004, 2.702, -7.019], [-3.836, 5.435, -7.0], [-2.556, 2.707, -6.995], [-1.277, 5.418, -6.981], [-1.279, 1.813, -6.957], [-5.11, 7.216, -5.748], [0.006, -0.014, -5.752], [-6.389, 8.12, -5.758], [-2.551, 7.229, -5.735], [-3.831, 4.521, -5.737], [-2.556, 3.618, -5.721], [-3.833, 8.118, -5.735], [-0.002, 3.606, -5.723], [1.275, 4.5, -5.728], [-1.275, 4.513, -5.723], [1.285, 1.798, -4.467], [-3.834, 5.423, -4.454], [-3.83, 9.023, -4.462], [-2.554, 6.321, -4.469], [-5.105, 9.93, -4.476], [-1.276, 5.421, -4.447], [-5.114, 6.318, -4.469], [0.003, 2.698, -4.466], [-1.275, 1.801, -4.451], [-2.551, 2.706, -4.464], [-3.832, 8.13, -3.194], [-1.278, 4.517, -3.194], [-3.832, 4.517, -3.194], [-6.387, 8.13, -3.194], [1.278, 4.517, -3.194], [-5.11, 7.227, -3.194], [-2.555, 3.613, -3.194], [-2.555, 7.227, -3.194], [-7.665, 7.227, -3.194], [0.0, 3.613, -3.194], [-5.11, 6.323, -1.916], [-2.555, 2.71, -1.916], [-2.555, 6.323, -1.916], [-5.11, 9.936, -1.916], [0.0, 2.71, -1.916], [-3.832, 9.033, -1.916], [-1.278, 5.42, -1.916], [-3.832, 5.42, -1.916], [-6.387, 9.033, -1.916], [-1.278, 1.807, -1.916], [-3.832, 8.13, -0.639], [-1.278, 4.517, -0.639], [-3.832, 4.517, -0.639], [-6.387, 8.13, -0.639], [1.278, 4.517, -0.639], [-5.11, 7.227, -0.639], [-2.555, 3.613, -0.639], [-2.555, 7.227, -0.639], [-7.665, 7.227, -0.639], [0.0, 3.613, -0.639], [-5.11, 6.323, 0.639], [-2.555, 2.71, 0.639], [-2.555, 6.323, 0.639], [-5.11, 9.936, 0.639], [0.0, 2.71, 0.639], [-3.832, 9.033, 0.639], [-1.278, 5.42, 0.639], [-3.832, 5.42, 0.639], [-6.387, 9.033, 0.639], [-1.278, 1.807, 0.639], [-3.832, 8.13, 1.916], [-1.278, 4.517, 1.916], [-3.832, 4.517, 1.916], [-6.387, 8.13, 1.916], [1.278, 4.517, 1.916], [-5.11, 7.227, 1.916], [-2.555, 3.613, 1.916], [-2.555, 7.227, 1.916], [-7.665, 7.227, 1.916], [0.0, 3.613, 1.916], [-5.11, 6.323, 3.194], [-2.555, 2.71, 3.194], [-2.555, 6.323, 3.194], [-5.11, 9.936, 3.194], [0.0, 2.71, 3.194], [-3.832, 9.033, 3.194], [-1.278, 5.42, 3.194], [-3.832, 5.42, 3.194], [-6.387, 9.033, 3.194], [-1.278, 1.807, 3.194], [-1.282, 4.506, 4.464], [-3.829, 8.133, 4.463], [-0.003, 3.605, 4.456], [1.27, 4.51, 4.468], [-3.834, 4.524, 4.476], [-2.562, 3.608, 4.458], [-2.553, 7.231, 4.457], [-5.107, 7.231, 4.465], [-0.008, -0.007, 4.469], [-6.394, 8.121, 4.475], [-3.829, 5.441, 5.716], [-1.282, 5.406, 5.723], [-2.57, 2.702, 5.739], [-0.009, 2.689, 5.736], [1.269, 1.795, 5.727], [-1.291, 1.794, 5.732], [-2.54, 6.324, 5.742], [-3.835, 9.019, 5.742], [-5.116, 6.318, 5.754], [-5.126, 9.92, 5.761], [-3.822, 8.087, 6.99], [-0.028, 3.608, 6.987], [-1.289, 4.486, 7.004], [-2.553, 7.259, 7.009], [-2.566, 3.62, 7.018], [1.257, 4.478, 7.033], [-5.085, 7.242, 7.039], [-3.83, 4.529, 7.044], [2.533, 3.59, 7.059], [-6.405, 8.084, 7.071], [-3.809, 5.62, 8.066], [1.236, 1.926, 8.115], [-1.265, 5.431, 8.22], [-1.324, 1.869, 8.209], [-2.582, 2.689, 8.224], [-3.8, 9.145, 8.233], [-0.034, 2.683, 8.27], [-2.534, 6.284, 8.294], [-5.207, 9.898, 8.339], [-4.987, 6.365, 8.4], [0.042, 3.669, 9.681], [-0.224, 5.95, 9.893], [-5.263, 10.234, 9.94], [-4.818, 7.095, 9.943], [-2.466, 6.684, 9.97], [-1.894, 4.465, 10.013], [-0.878, 1.494, 10.273], [-6.543, 8.248, 10.436], [-3.008, 8.221, 11.383], [-3.489, 3.946, 11.424], [-1.487, 3.154, 11.564], [0.594, 2.546, 11.602], [-5.048, 8.849, 11.62], [-3.863, 6.158, 11.704], [-5.958, 6.753, 11.784], [0.178, 4.678, 11.798], [-1.825, 5.462, 11.8], [-0.294, 0.321, 11.884], [-4.396, 7.661, 13.282], [-2.365, 6.98, 13.231], [-6.448, 8.386, 13.226], [-0.847, 1.942, 13.278], [-0.336, 6.262, 13.252], [-5.266, 5.555, 13.484], [-3.22, 4.886, 13.475], [-4.753, 9.871, 13.534], [0.871, 3.402, 13.541], [-1.171, 4.141, 13.509], [-5.81, 7.097, 14.992], [-3.772, 6.385, 15.003], [-0.194, 0.612, 14.958], [0.316, 4.97, 14.971], [-1.731, 5.689, 14.981], [-4.094, 8.602, 15.242], [-4.609, 4.284, 15.216], [-6.142, 9.327, 15.235], [-0.525, 2.85, 15.24], [-2.57, 3.579, 15.222], [-4.656, 10.149, 16.691], [-5.171, 5.803, 16.717], [0.96, 3.658, 16.665], [-1.081, 4.394, 16.698], [-3.123, 5.099, 16.744], [-5.488, 8.032, 16.973], [-3.447, 7.31, 16.978], [0.123, 1.538, 16.935], [-1.926, 2.29, 16.933], [-1.41, 6.61, 16.963], [1.6, 2.384, 18.373], [-4.021, 8.845, 18.454], [-0.438, 3.088, 18.381], [-2.466, 3.804, 18.471], [-4.509, 4.522, 18.483], [-6.882, 7.467, 18.686], [-4.83, 6.728, 18.679], [1.261, 4.596, 18.633], [-0.776, 5.328, 18.673], [-2.802, 6.036, 18.741]]}, "structure_relaxed_in_r2scan": {"lattice_angstrom": [[2.555, 3.613, 0.0], [-7.665, 7.227, 0.0], [-2.884, 0.025, 33.114]], "species": ["Be", "Be", "Be", "Be", "Be", "Be", "Be", "Be", "Be", "Be", "Be", "Be", "Be", "Be", "Be", "Be", "Be", "Be", "Be", "N", "N", "N", "N", "Be", "N", "B", "B", "B", "B", "N", "B", "B", "N", "B", "N", "B", "N", "B", "N", "N", "B", "B", "N", "N", "N", "B", "N", "B", "B", "B", "B", "N", "B", "N", "B", "N", "B", "N", "N", "B", "B", "B", "N", "N", "B", "N", "N", "B", "N", "N", "N", "N", "N", "N", "B", "B", "B", "B", "B", "N", "N", "N", "N", "N", "B", "B", "B", "B", "B", "N", "N", "N", "N", "N", "B", "B", "B", "B", "B", "N", "N", "N", "N", "N", "B", "B", "B", "B", "B", "N", "N", "N", "N", "N", "B", "B", "B", "B", "B", "N", "N", "N", "N", "N", "B", "B", "B", "B", "B", "N", "N", "B", "N", "N", "B", "B", "B", "B", "N", "B", "B", "N", "N", "B", "B", "N", "B", "N", "N", "N", "B", "N", "B", "B", "N", "B", "N", "B", "N", "B", "B", "B", "B", "N", "Be", "N", "N", "N", "N", "Be", "Be", "Be", "Be", "Be", "Be", "Be", "Be", "Be", "Be", "Be", "Be", "Be", "Be", "Be", "Be", "Be", "Be", "Be", "Be", "Be", "Be", "Be", "Be", "Be", "Be", "Be", "Be", "Be", "Be", "Be", "Be", "Be", "Be", "Be", "Be", "Be", "Be", "Be", "Be", "Be", "Be", "Be", "Be", "Be", "Be", "Be", "Be", "Be", "Be", "Be", "Be", "Be", "Be", "Be", "Be", "Be", "Be"], "cartesian_positions_angstrom": [[-5.068, 4.755, -13.036], [-4.559, 9.202, -12.994], [1.134, 2.684, -13.02], [-0.926, 3.325, -12.932], [-2.969, 4.102, -12.939], [-5.373, 7.012, -12.888], [0.266, 0.575, -12.96], [-3.328, 6.25, -12.77], [-1.246, 5.614, -12.68], [0.777, 4.811, -12.586], [-4.004, 7.767, -11.508], [-5.997, 8.41, -11.538], [-0.116, 2.032, -11.253], [-2.394, 2.769, -11.196], [-4.962, 5.809, -11.142], [-5.162, 10.539, -11.138], [-0.598, 4.124, -10.956], [-1.961, 7.292, -11.024], [-2.566, 5.109, -10.991], [-5.207, 10.039, -9.608], [-2.477, 6.295, -9.61], [-0.078, 2.737, -9.611], [-4.996, 6.355, -9.611], [-3.856, 9.144, -9.53], [-2.552, 2.643, -9.51], [-1.249, 5.383, -9.502], [1.273, 1.888, -9.626], [-3.814, 5.474, -9.506], [-1.301, 1.946, -9.332], [-6.39, 8.145, -8.365], [-5.084, 7.253, -8.36], [0.004, 0.016, -8.341], [-3.818, 4.512, -8.298], [-2.55, 7.238, -8.295], [1.267, 4.518, -8.284], [-2.563, 3.619, -8.272], [-3.811, 8.091, -8.28], [-0.018, 3.635, -8.274], [-1.285, 4.497, -8.25], [-5.102, 9.942, -7.042], [1.294, 1.81, -7.057], [-3.822, 9.023, -7.039], [-5.113, 6.325, -7.041], [-2.545, 6.318, -7.016], [0.002, 2.711, -7.028], [-3.837, 5.435, -7.014], [-2.562, 2.71, -6.998], [-1.284, 5.417, -6.988], [-1.282, 1.822, -6.979], [-5.107, 7.229, -5.762], [0.012, -0.001, -5.759], [-6.38, 8.137, -5.767], [-2.557, 7.235, -5.743], [-3.833, 4.524, -5.741], [-2.561, 3.619, -5.729], [-3.831, 8.133, -5.74], [0.004, 3.615, -5.738], [1.28, 4.517, -5.739], [-1.278, 4.514, -5.726], [1.278, 1.808, -4.476], [-3.838, 5.427, -4.465], [-3.831, 9.038, -4.469], [-2.556, 6.325, -4.471], [-5.112, 9.937, -4.477], [-1.279, 5.423, -4.457], [-5.11, 6.329, -4.476], [0.001, 2.712, -4.473], [-1.276, 1.811, -4.46], [-2.557, 2.712, -4.464], [-3.832, 8.13, -3.194], [-1.278, 4.517, -3.194], [-3.832, 4.517, -3.194], [-6.387, 8.13, -3.194], [1.278, 4.517, -3.194], [-5.11, 7.227, -3.194], [-2.555, 3.613, -3.194], [-2.555, 7.227, -3.194], [-7.665, 7.227, -3.194], [0.0, 3.613, -3.194], [-5.11, 6.323, -1.916], [-2.555, 2.71, -1.916], [-2.555, 6.323, -1.916], [-5.11, 9.936, -1.916], [0.0, 2.71, -1.916], [-3.832, 9.033, -1.916], [-1.278, 5.42, -1.916], [-3.832, 5.42, -1.916], [-6.387, 9.033, -1.916], [-1.278, 1.807, -1.916], [-3.832, 8.13, -0.639], [-1.278, 4.517, -0.639], [-3.832, 4.517, -0.639], [-6.387, 8.13, -0.639], [1.278, 4.517, -0.639], [-5.11, 7.227, -0.639], [-2.555, 3.613, -0.639], [-2.555, 7.227, -0.639], [-7.665, 7.227, -0.639], [0.0, 3.613, -0.639], [-5.11, 6.323, 0.639], [-2.555, 2.71, 0.639], [-2.555, 6.323, 0.639], [-5.11, 9.936, 0.639], [0.0, 2.71, 0.639], [-3.832, 9.033, 0.639], [-1.278, 5.42, 0.639], [-3.832, 5.42, 0.639], [-6.387, 9.033, 0.639], [-1.278, 1.807, 0.639], [-3.832, 8.13, 1.916], [-1.278, 4.517, 1.916], [-3.832, 4.517, 1.916], [-6.387, 8.13, 1.916], [1.278, 4.517, 1.916], [-5.11, 7.227, 1.916], [-2.555, 3.613, 1.916], [-2.555, 7.227, 1.916], [-7.665, 7.227, 1.916], [0.0, 3.613, 1.916], [-5.11, 6.323, 3.194], [-2.555, 2.71, 3.194], [-2.555, 6.323, 3.194], [-5.11, 9.936, 3.194], [0.0, 2.71, 3.194], [-3.832, 9.033, 3.194], [-1.278, 5.42, 3.194], [-3.832, 5.42, 3.194], [-6.387, 9.033, 3.194], [-1.278, 1.807, 3.194], [-1.279, 4.507, 4.463], [-3.833, 8.12, 4.466], [-0.002, 3.6, 4.465], [1.271, 4.501, 4.468], [-3.832, 4.514, 4.474], [-2.553, 3.604, 4.467], [-2.555, 7.223, 4.469], [-5.116, 7.221, 4.474], [-0.004, -0.013, 4.483], [-6.39, 8.117, 4.481], [-3.832, 5.431, 5.726], [-1.276, 5.404, 5.738], [-2.56, 2.699, 5.731], [-0.011, 2.688, 5.736], [1.267, 1.792, 5.759], [-1.284, 1.79, 5.735], [-2.544, 6.314, 5.753], [-3.835, 9.015, 5.756], [-5.111, 6.309, 5.753], [-5.12, 9.912, 5.763], [-3.815, 8.076, 7.005], [-0.018, 3.589, 6.997], [-1.283, 4.481, 7.001], [-2.554, 7.241, 7.021], [-2.556, 3.6, 7.021], [1.262, 4.482, 7.018], [-5.092, 7.235, 7.046], [-3.828, 4.51, 7.048], [2.534, 3.583, 7.068], [-6.4, 8.084, 7.065], [-3.805, 5.583, 8.087], [1.234, 1.829, 8.268], [-1.235, 5.377, 8.249], [-1.32, 1.851, 8.209], [-2.576, 2.671, 8.224], [-3.816, 9.139, 8.227], [-0.043, 2.696, 8.282], [-2.531, 6.234, 8.368], [-5.209, 9.909, 8.33], [-4.985, 6.339, 8.386], [-0.013, 3.831, 9.549], [-0.202, 6.215, 9.895], [-5.232, 10.453, 9.849], [-4.956, 7.085, 9.869], [-2.473, 6.838, 9.988], [-1.841, 4.7, 10.039], [-0.84, 1.639, 10.234], [-6.516, 8.385, 10.371], [-2.966, 8.348, 11.42], [-3.462, 4.15, 11.379], [-1.476, 3.293, 11.531], [0.62, 2.693, 11.549], [-5.033, 8.97, 11.593], [-3.875, 6.326, 11.715], [-5.972, 6.881, 11.773], [0.182, 4.824, 11.767], [-1.83, 5.669, 11.794], [-0.258, 0.461, 11.868], [-4.396, 7.784, 13.272], [-2.363, 7.133, 13.237], [-6.439, 8.518, 13.217], [-0.832, 2.082, 13.238], [-0.324, 6.416, 13.22], [-5.274, 5.69, 13.493], [-3.224, 5.02, 13.459], [-4.753, 9.989, 13.528], [0.881, 3.534, 13.516], [-1.168, 4.273, 13.503], [-5.813, 7.227, 14.982], [-3.763, 6.517, 14.976], [-0.188, 0.756, 14.928], [0.332, 5.122, 14.922], [-1.715, 5.834, 14.956], [-4.085, 8.72, 15.233], [-4.595, 4.415, 15.212], [-6.128, 9.446, 15.216], [-0.501, 2.976, 15.206], [-2.552, 3.728, 15.203], [-4.639, 10.287, 16.671], [-5.15, 5.935, 16.682], [0.986, 3.806, 16.628], [-1.053, 4.546, 16.651], [-3.093, 5.245, 16.711], [-5.465, 8.147, 16.956], [-3.424, 7.436, 16.952], [0.154, 1.657, 16.907], [-1.89, 2.418, 16.899], [-1.368, 6.756, 16.94], [1.628, 2.51, 18.345], [-3.986, 8.974, 18.393], [-0.39, 3.238, 18.305], [-2.41, 3.958, 18.425], [-4.465, 4.675, 18.433], [-6.861, 7.601, 18.651], [-4.809, 6.852, 18.652], [1.317, 4.734, 18.583], [-0.734, 5.477, 18.609], [-2.77, 6.174, 18.713]]}}, {"contact_face": "(0001)", "contact_strains_percent": [6.4, -2.3], "area_angstrom2": 55.4, "formula": "B76Be103N78", "electron_barrier_eV": 2.71, "hole_barrier_eV": 3.07, "interface_energy_J_per_m2": 3.4, "rough_electron_barriers_at_the_semiconductors_upper_and_lower_faces_from_the_field_in_its_middle_eV": [1.94, 3.47], "k_mesh": [4, 4, 1], "largest_force_eV_per_angstrom": 0.223, "relaxation_settled": true, "thickest_mixed_layer_angstrom": 0.3, "contact_atoms": 103, "contact_atoms_over_3.6_angstrom_from_the_semiconductors": 64, "structure_from_the_learned_potential": {"lattice_angstrom": [[0.0, 7.227, 0.0], [-7.665, 0.0, 0.0], [0.243, 1.957, 32.721]], "species": ["Be", "Be", "Be", "Be", "Be", "Be", "Be", "Be", "Be", "Be", "Be", "Be", "Be", "Be", "Be", "Be", "Be", "Be", "Be", "Be", "Be", "N", "N", "N", "N", "N", "Be", "B", "B", "Be", "B", "N", "B", "B", "B", "B", "B", "B", "N", "N", "N", "N", "N", "N", "B", "N", "B", "N", "B", "N", "N", "N", "B", "B", "B", "B", "N", "N", "N", "N", "N", "N", "N", "B", "B", "B", "B", "B", "B", "N", "N", "N", "N", "N", "N", "B", "B", "B", "B", "B", "B", "N", "N", "N", "N", "N", "N", "B", "B", "B", "B", "B", "B", "N", "N", "N", "N", "N", "N", "B", "B", "B", "B", "B", "B", "N", "N", "N", "N", "N", "N", "B", "B", "B", "B", "B", "B", "N", "N", "N", "N", "N", "N", "B", "B", "B", "B", "B", "B", "B", "B", "B", "B", "B", "N", "B", "N", "N", "N", "N", "N", "B", "B", "B", "B", "N", "N", "N", "B", "N", "B", "N", "N", "B", "N", "B", "B", "N", "B", "B", "N", "B", "N", "N", "N", "B", "B", "B", "B", "N", "N", "N", "N", "B", "B", "N", "N", "Be", "Be", "Be", "Be", "Be", "Be", "Be", "Be", "Be", "Be", "Be", "Be", "Be", "Be", "Be", "Be", "Be", "Be", "Be", "Be", "Be", "Be", "Be", "Be", "Be", "Be", "Be", "Be", "Be", "Be", "Be", "Be", "Be", "Be", "Be", "Be", "Be", "Be", "Be", "Be", "Be", "Be", "Be", "Be", "Be", "Be", "Be", "Be", "Be", "Be", "Be", "Be", "Be", "Be", "Be", "Be", "Be", "Be", "Be", "Be", "Be", "Be", "Be", "Be", "Be", "Be", "Be", "Be", "Be", "Be", "Be", "Be", "Be", "Be", "Be", "Be", "Be", "Be", "Be", "Be"], "cartesian_positions_angstrom": [[-7.456, 4.036, -10.407], [-7.43, 6.477, -10.404], [-1.631, 2.79, -10.373], [-5.542, 5.195, -10.343], [-7.46, 1.573, -10.347], [-5.55, 2.831, -10.303], [-3.613, 6.522, -10.294], [-5.558, 0.427, -10.287], [-3.59, 3.991, -10.279], [-1.676, 0.423, -10.23], [-3.561, 1.675, -10.195], [-1.625, 5.186, -10.194], [-7.126, 5.277, -8.695], [-3.113, 5.436, -8.631], [-7.453, 2.97, -8.631], [-5.097, 6.285, -8.552], [-2.684, 3.317, -8.534], [-5.117, 1.599, -8.472], [-7.028, 0.343, -8.466], [-5.056, 4.012, -8.41], [-3.238, 0.332, -8.386], [-7.535, 6.348, -7.244], [-2.673, 6.38, -7.156], [-5.106, 2.721, -7.079], [-2.619, 2.75, -7.046], [-7.599, 2.753, -7.044], [-1.274, 5.583, -7.002], [-3.822, 1.862, -6.978], [-6.401, 1.868, -6.973], [-1.277, 1.948, -6.884], [-6.326, 5.516, -6.89], [-5.106, 6.329, -6.88], [-3.886, 5.504, -6.871], [-0.009, 3.632, -5.77], [-2.545, 3.623, -5.755], [-2.563, 0.009, -5.744], [-7.661, 0.021, -5.737], [-5.111, 3.617, -5.746], [-1.28, 4.496, -5.754], [-6.386, 4.51, -5.746], [-1.277, 0.817, -5.736], [-6.392, 0.909, -5.734], [-3.829, 0.919, -5.723], [-3.835, 4.503, -5.732], [-5.107, 0.045, -5.705], [-7.654, 6.312, -4.496], [-1.279, 5.407, -4.485], [-2.568, 6.311, -4.487], [-1.274, 1.794, -4.464], [-5.109, 2.708, -4.482], [0.003, 2.7, -4.478], [-2.551, 2.698, -4.471], [-6.39, 1.815, -4.45], [-3.822, 1.815, -4.446], [-6.384, 5.423, -4.449], [-3.836, 5.422, -4.444], [-5.112, 6.328, -4.447], [-1.278, 4.517, -3.194], [-1.278, 0.903, -3.194], [-6.387, 4.517, -3.194], [-6.387, 0.903, -3.194], [-3.832, 4.517, -3.194], [-3.832, 0.903, -3.194], [0.0, 0.0, -3.194], [0.0, 3.613, -3.194], [-5.11, 0.0, -3.194], [-5.11, 3.613, -3.194], [-2.555, 0.0, -3.194], [-2.555, 3.613, -3.194], [0.0, 6.323, -1.916], [0.0, 2.71, -1.916], [-5.11, 6.323, -1.916], [-5.11, 2.71, -1.916], [-2.555, 6.323, -1.916], [-2.555, 2.71, -1.916], [-6.387, 1.807, -1.916], [-6.387, 5.42, -1.916], [-3.832, 1.807, -1.916], [-3.832, 5.42, -1.916], [-1.278, 1.807, -1.916], [-1.278, 5.42, -1.916], [-6.387, 0.903, -0.639], [-6.387, 4.517, -0.639], [-3.832, 0.903, -0.639], [-3.832, 4.517, -0.639], [-1.278, 0.903, -0.639], [-1.278, 4.517, -0.639], [-5.11, 3.613, -0.639], [-5.11, 7.227, -0.639], [-2.555, 3.613, -0.639], [-2.555, 7.227, -0.639], [0.0, 3.613, -0.639], [0.0, 7.227, -0.639], [-5.11, 2.71, 0.639], [-5.11, 6.323, 0.639], [-2.555, 2.71, 0.639], [-2.555, 6.323, 0.639], [-7.665, 2.71, 0.639], [-7.665, 6.323, 0.639], [-3.832, 5.42, 0.639], [-3.832, 1.807, 0.639], [-1.278, 5.42, 0.639], [-1.278, 1.807, 0.639], [-6.387, 5.42, 0.639], [-6.387, 1.807, 0.639], [-3.832, 4.517, 1.916], [-3.832, 0.903, 1.916], [-1.278, 4.517, 1.916], [-1.278, 0.903, 1.916], [-6.387, 4.517, 1.916], [-6.387, 0.903, 1.916], [-2.555, 0.0, 1.916], [-2.555, 3.613, 1.916], [0.0, 0.0, 1.916], [0.0, 3.613, 1.916], [-5.11, 0.0, 1.916], [-5.11, 3.613, 1.916], [-2.555, 6.323, 3.194], [-2.555, 2.71, 3.194], [0.0, 6.323, 3.194], [0.0, 2.71, 3.194], [-5.11, 6.323, 3.194], [-5.11, 2.71, 3.194], [-1.278, 1.807, 3.194], [-1.278, 5.42, 3.194], [-6.387, 1.807, 3.194], [-6.387, 5.42, 3.194], [-3.832, 1.807, 3.194], [-3.832, 5.42, 3.194], [-5.112, 3.614, 4.453], [-2.557, 3.61, 4.457], [-2.557, -0.012, 4.457], [-7.665, 3.614, 4.458], [-5.117, -0.014, 4.465], [-1.281, 0.892, 4.469], [-7.667, -0.009, 4.458], [-3.836, 0.886, 4.475], [-3.834, 4.503, 4.474], [-6.39, 4.507, 4.478], [-6.395, 0.893, 4.477], [-1.281, 4.508, 4.48], [-1.285, 1.804, 5.7], [-3.84, 1.808, 5.703], [-6.392, 1.805, 5.714], [-1.279, 5.419, 5.722], [-2.561, 6.3, 5.746], [-5.118, 2.702, 5.746], [-5.108, 6.299, 5.753], [-3.835, 5.395, 5.739], [-2.558, 2.706, 5.754], [-6.384, 5.402, 5.744], [-0.011, 2.702, 5.757], [0.001, 6.305, 5.754], [-2.572, -0.02, 7.003], [-1.288, 0.848, 7.003], [-5.111, 3.626, 6.997], [-7.666, -0.017, 7.019], [-3.846, 0.864, 7.016], [-2.569, 3.615, 7.023], [-7.661, 3.618, 7.028], [-6.389, 0.872, 7.04], [-5.118, 7.197, 7.038], [-6.394, 4.473, 7.072], [-3.834, 4.475, 7.064], [-1.283, 4.472, 7.098], [-1.284, 1.881, 8.022], [-3.85, 1.905, 8.041], [-6.384, 1.912, 8.072], [-1.284, 5.557, 8.151], [-5.112, 6.317, 8.258], [-2.554, 6.32, 8.27], [-0.014, 6.321, 8.295], [-2.557, 2.548, 8.316], [-3.847, 5.45, 8.313], [-6.378, 5.45, 8.333], [-0.017, 2.546, 8.346], [-5.111, 2.59, 8.378], [-5.006, 3.634, 9.767], [-5.067, 5.951, 9.881], [-2.538, 6.692, 9.91], [-2.511, 3.01, 9.922], [-0.085, 6.684, 9.951], [-0.12, 2.964, 9.974], [-3.411, 4.803, 10.238], [-6.739, 4.771, 10.236], [-1.285, 4.777, 10.985], [-3.36, 1.183, 11.587], [-7.224, 1.182, 11.637], [-1.412, -0.015, 11.653], [-1.426, 2.37, 11.68], [-3.433, 3.412, 11.716], [-3.418, 6.16, 11.72], [-5.185, 4.763, 11.755], [-5.332, 2.299, 11.734], [-5.32, 0.086, 11.734], [-7.105, 6.004, 11.807], [-7.126, 3.563, 11.818], [-6.621, 7.23, 13.503], [-0.863, 1.176, 13.469], [-2.758, 7.193, 13.484], [-4.661, 1.18, 13.502], [-6.62, 2.348, 13.515], [-0.877, 3.608, 13.491], [-2.758, 2.383, 13.493], [-4.711, 3.527, 13.515], [-6.597, 4.782, 13.545], [-0.874, 5.963, 13.483], [-2.821, 4.783, 13.48], [-4.713, 6.042, 13.51], [-7.196, 1.172, 15.284], [-1.435, 2.381, 15.281], [-3.344, 1.171, 15.274], [-5.274, 2.362, 15.294], [-7.188, 3.579, 15.296], [-1.447, 4.788, 15.242], [-3.358, 3.569, 15.29], [-5.259, 4.787, 15.285], [-7.186, 5.995, 15.292], [-1.436, 7.189, 15.275], [-3.359, 6.004, 15.287], [-5.274, 7.208, 15.29], [-6.619, 7.194, 17.06], [-0.871, 1.17, 17.056], [-2.786, 7.192, 17.064], [-4.701, 1.171, 17.07], [-6.62, 2.375, 17.064], [-0.873, 3.583, 17.055], [-2.786, 2.374, 17.064], [-4.704, 3.578, 17.067], [-6.62, 4.786, 17.068], [-0.87, 5.987, 17.056], [-2.788, 4.786, 17.052], [-4.703, 5.99, 17.066], [-7.193, 1.173, 18.827], [-1.446, 2.372, 18.84], [-3.359, 1.173, 18.839], [-5.272, 2.38, 18.85], [-7.193, 3.577, 18.835], [-1.44, 4.783, 18.831], [-3.357, 3.582, 18.845], [-5.275, 4.78, 18.837], [-7.189, 5.99, 18.838], [-1.446, 7.198, 18.845], [-3.355, 5.983, 18.843], [-5.269, 7.194, 18.848], [-6.617, 7.202, 20.592], [-0.894, 1.174, 20.641], [-2.802, 7.19, 20.634], [-4.698, 1.183, 20.639], [-6.611, 2.378, 20.602], [-0.875, 3.551, 20.616], [-2.789, 2.394, 20.634], [-4.686, 3.593, 20.639], [-6.625, 4.766, 20.611], [-0.89, 6.004, 20.62], [-2.778, 4.768, 20.617], [-4.699, 5.959, 20.623]]}, "structure_relaxed_in_r2scan": {"lattice_angstrom": [[0.0, 7.227, 0.0], [-7.665, 0.0, 0.0], [0.29, 2.022, 32.73]], "species": ["Be", "Be", "Be", "Be", "Be", "Be", "Be", "Be", "Be", "Be", "Be", "Be", "Be", "Be", "Be", "Be", "Be", "Be", "Be", "Be", "Be", "N", "N", "N", "N", "N", "Be", "B", "B", "Be", "B", "N", "B", "B", "B", "B", "B", "B", "N", "N", "N", "N", "N", "N", "B", "N", "B", "N", "B", "N", "N", "N", "B", "B", "B", "B", "N", "N", "N", "N", "N", "N", "N", "B", "B", "B", "B", "B", "B", "N", "N", "N", "N", "N", "N", "B", "B", "B", "B", "B", "B", "N", "N", "N", "N", "N", "N", "B", "B", "B", "B", "B", "B", "N", "N", "N", "N", "N", "N", "B", "B", "B", "B", "B", "B", "N", "N", "N", "N", "N", "N", "B", "B", "B", "B", "B", "B", "N", "N", "N", "N", "N", "N", "B", "B", "B", "B", "B", "B", "B", "B", "B", "B", "B", "N", "B", "N", "N", "N", "N", "N", "B", "B", "B", "B", "N", "N", "N", "B", "N", "B", "N", "N", "B", "N", "B", "B", "N", "B", "B", "N", "B", "N", "N", "N", "B", "B", "B", "B", "N", "N", "N", "N", "B", "B", "N", "N", "Be", "Be", "Be", "Be", "Be", "Be", "Be", "Be", "Be", "Be", "Be", "Be", "Be", "Be", "Be", "Be", "Be", "Be", "Be", "Be", "Be", "Be", "Be", "Be", "Be", "Be", "Be", "Be", "Be", "Be", "Be", "Be", "Be", "Be", "Be", "Be", "Be", "Be", "Be", "Be", "Be", "Be", "Be", "Be", "Be", "Be", "Be", "Be", "Be", "Be", "Be", "Be", "Be", "Be", "Be", "Be", "Be", "Be", "Be", "Be", "Be", "Be", "Be", "Be", "Be", "Be", "Be", "Be", "Be", "Be", "Be", "Be", "Be", "Be", "Be", "Be", "Be", "Be", "Be", "Be"], "cartesian_positions_angstrom": [[-7.5, 4.046, -10.375], [-7.506, 6.514, -10.384], [-1.672, 2.772, -10.354], [-5.601, 5.207, -10.309], [-7.511, 1.598, -10.309], [-5.591, 2.866, -10.282], [-3.655, 6.571, -10.28], [-5.628, 0.469, -10.264], [-3.631, 3.997, -10.281], [-1.736, 0.436, -10.22], [-3.612, 1.696, -10.189], [-1.686, 5.155, -10.087], [-7.111, 5.33, -8.652], [-3.136, 5.461, -8.601], [-7.653, 3.106, -8.599], [-5.079, 6.285, -8.491], [-2.552, 3.455, -8.508], [-5.11, 1.586, -8.45], [-7.054, 0.312, -8.421], [-5.066, 4.019, -8.335], [-3.231, 0.32, -8.34], [-7.549, 6.385, -7.198], [-2.671, 6.416, -7.115], [-5.117, 2.725, -7.088], [-2.615, 2.755, -7.061], [-7.6, 2.738, -7.046], [-1.296, 5.56, -7.053], [-3.811, 1.856, -7.001], [-6.405, 1.853, -6.968], [-1.284, 1.918, -6.909], [-6.32, 5.513, -6.908], [-5.113, 6.34, -6.858], [-3.894, 5.511, -6.888], [-0.013, 3.635, -5.779], [-2.548, 3.627, -5.776], [-2.567, 0.02, -5.756], [-7.659, 0.019, -5.761], [-5.113, 3.632, -5.74], [-1.281, 4.504, -5.762], [-6.388, 4.515, -5.742], [-1.276, 0.836, -5.723], [-6.39, 0.922, -5.726], [-3.832, 0.937, -5.721], [-3.836, 4.512, -5.732], [-5.106, 0.057, -5.706], [-7.659, 6.313, -4.491], [-1.282, 5.407, -4.498], [-2.568, 6.314, -4.479], [-1.276, 1.798, -4.476], [-5.112, 2.723, -4.47], [0.003, 2.708, -4.471], [-2.554, 2.707, -4.47], [-6.392, 1.824, -4.464], [-3.828, 1.826, -4.466], [-6.386, 5.428, -4.461], [-3.838, 5.425, -4.457], [-5.112, 6.335, -4.442], [-1.278, 4.517, -3.194], [-1.278, 0.903, -3.194], [-6.387, 4.517, -3.194], [-6.387, 0.903, -3.194], [-3.832, 4.517, -3.194], [-3.832, 0.903, -3.194], [0.0, 0.0, -3.194], [0.0, 3.613, -3.194], [-5.11, 0.0, -3.194], [-5.11, 3.613, -3.194], [-2.555, 0.0, -3.194], [-2.555, 3.613, -3.194], [0.0, 6.323, -1.916], [0.0, 2.71, -1.916], [-5.11, 6.323, -1.916], [-5.11, 2.71, -1.916], [-2.555, 6.323, -1.916], [-2.555, 2.71, -1.916], [-6.387, 1.807, -1.916], [-6.387, 5.42, -1.916], [-3.832, 1.807, -1.916], [-3.832, 5.42, -1.916], [-1.278, 1.807, -1.916], [-1.278, 5.42, -1.916], [-6.387, 0.903, -0.639], [-6.387, 4.517, -0.639], [-3.832, 0.903, -0.639], [-3.832, 4.517, -0.639], [-1.278, 0.903, -0.639], [-1.278, 4.517, -0.639], [-5.11, 3.613, -0.639], [-5.11, 7.227, -0.639], [-2.555, 3.613, -0.639], [-2.555, 7.227, -0.639], [0.0, 3.613, -0.639], [0.0, 7.227, -0.639], [-5.11, 2.71, 0.639], [-5.11, 6.323, 0.639], [-2.555, 2.71, 0.639], [-2.555, 6.323, 0.639], [-7.665, 2.71, 0.639], [-7.665, 6.323, 0.639], [-3.832, 5.42, 0.639], [-3.832, 1.807, 0.639], [-1.278, 5.42, 0.639], [-1.278, 1.807, 0.639], [-6.387, 5.42, 0.639], [-6.387, 1.807, 0.639], [-3.832, 4.517, 1.916], [-3.832, 0.903, 1.916], [-1.278, 4.517, 1.916], [-1.278, 0.903, 1.916], [-6.387, 4.517, 1.916], [-6.387, 0.903, 1.916], [-2.555, 0.0, 1.916], [-2.555, 3.613, 1.916], [0.0, 0.0, 1.916], [0.0, 3.613, 1.916], [-5.11, 0.0, 1.916], [-5.11, 3.613, 1.916], [-2.555, 6.323, 3.194], [-2.555, 2.71, 3.194], [0.0, 6.323, 3.194], [0.0, 2.71, 3.194], [-5.11, 6.323, 3.194], [-5.11, 2.71, 3.194], [-1.278, 1.807, 3.194], [-1.278, 5.42, 3.194], [-6.387, 1.807, 3.194], [-6.387, 5.42, 3.194], [-3.832, 1.807, 3.194], [-3.832, 5.42, 3.194], [-5.111, 3.619, 4.462], [-2.554, 3.62, 4.462], [-2.555, -0.009, 4.466], [-7.664, 3.618, 4.466], [-5.111, -0.011, 4.473], [-1.278, 0.901, 4.468], [-7.666, -0.009, 4.468], [-3.832, 0.901, 4.473], [-3.832, 4.514, 4.472], [-6.389, 4.514, 4.474], [-6.39, 0.899, 4.474], [-1.276, 4.515, 4.479], [-1.276, 1.817, 5.712], [-3.832, 1.819, 5.72], [-6.387, 1.814, 5.725], [-1.277, 5.418, 5.761], [-2.556, 6.316, 5.744], [-5.111, 2.715, 5.744], [-5.11, 6.314, 5.751], [-3.833, 5.409, 5.76], [-2.551, 2.72, 5.74], [-6.388, 5.41, 5.765], [-0.002, 2.716, 5.746], [0.002, 6.317, 5.751], [-2.558, -0.003, 7.02], [-1.274, 0.883, 6.997], [-5.111, 3.637, 7.026], [-7.663, -0.01, 7.038], [-3.835, 0.9, 7.016], [-2.557, 3.634, 7.035], [-7.66, 3.638, 7.044], [-6.383, 0.896, 7.027], [-5.107, 7.216, 7.052], [-6.39, 4.496, 7.064], [-3.83, 4.493, 7.056], [-1.279, 4.503, 7.093], [-1.274, 1.892, 8.053], [-3.834, 1.917, 8.085], [-6.376, 1.921, 8.099], [-1.289, 5.529, 8.308], [-5.106, 6.342, 8.253], [-2.556, 6.365, 8.249], [-0.009, 6.361, 8.284], [-2.543, 2.59, 8.292], [-3.834, 5.48, 8.334], [-6.384, 5.485, 8.354], [-0.006, 2.595, 8.309], [-5.102, 2.63, 8.359], [-4.98, 3.667, 9.759], [-5.04, 6.053, 9.873], [-2.494, 6.79, 9.863], [-2.447, 3.104, 9.871], [-0.056, 6.818, 9.916], [-0.14, 3.072, 9.919], [-3.39, 4.883, 10.178], [-6.712, 4.849, 10.178], [-1.253, 4.934, 10.792], [-3.378, 1.263, 11.515], [-7.224, 1.277, 11.596], [-1.422, 0.099, 11.598], [-1.432, 2.443, 11.607], [-3.45, 3.444, 11.626], [-3.44, 6.294, 11.636], [-5.165, 4.836, 11.697], [-5.322, 2.368, 11.698], [-5.332, 0.205, 11.656], [-7.089, 6.098, 11.744], [-7.108, 3.648, 11.752], [-6.638, 7.318, 13.459], [-0.88, 1.266, 13.4], [-2.764, 7.273, 13.429], [-4.682, 1.256, 13.466], [-6.632, 2.435, 13.465], [-0.887, 3.687, 13.448], [-2.766, 2.478, 13.43], [-4.728, 3.632, 13.467], [-6.63, 4.87, 13.516], [-0.889, 6.045, 13.424], [-2.841, 4.866, 13.374], [-4.739, 6.116, 13.457], [-7.209, 1.257, 15.252], [-1.456, 2.458, 15.24], [-3.368, 1.256, 15.241], [-5.289, 2.452, 15.255], [-7.207, 3.66, 15.262], [-1.465, 4.872, 15.189], [-3.372, 3.664, 15.24], [-5.277, 4.876, 15.254], [-7.206, 6.085, 15.261], [-1.456, 7.281, 15.239], [-3.375, 6.081, 15.238], [-5.294, 7.286, 15.247], [-6.624, 7.275, 17.039], [-0.88, 1.259, 17.032], [-2.799, 7.28, 17.039], [-4.712, 1.254, 17.054], [-6.624, 2.464, 17.043], [-0.881, 3.664, 17.039], [-2.796, 2.459, 17.034], [-4.712, 3.67, 17.035], [-6.628, 4.871, 17.052], [-0.882, 6.075, 17.04], [-2.8, 4.871, 17.024], [-4.712, 6.073, 17.039], [-7.211, 1.259, 18.811], [-1.455, 2.455, 18.84], [-3.374, 1.26, 18.845], [-5.291, 2.466, 18.841], [-7.21, 3.662, 18.827], [-1.455, 4.862, 18.821], [-3.372, 3.671, 18.841], [-5.29, 4.861, 18.838], [-7.205, 6.075, 18.836], [-1.46, 7.292, 18.862], [-3.37, 6.064, 18.836], [-5.291, 7.275, 18.834], [-6.622, 7.289, 20.596], [-0.91, 1.25, 20.66], [-2.807, 7.283, 20.658], [-4.71, 1.258, 20.658], [-6.619, 2.46, 20.615], [-0.88, 3.624, 20.64], [-2.785, 2.469, 20.638], [-4.69, 3.679, 20.634], [-6.635, 4.855, 20.613], [-0.901, 6.098, 20.638], [-2.791, 4.866, 20.615], [-4.702, 6.058, 20.626]]}}, {"contact_face": "(10-10)", "contact_strains_percent": [1.2, -5.7], "area_angstrom2": 46.2, "formula": "B68Be68N72", "electron_barrier_eV": 3.11, "hole_barrier_eV": 2.68, "interface_energy_J_per_m2": 2.49, "k_mesh": [6, 4, 1], "largest_force_eV_per_angstrom": 0.288, "relaxation_settled": true, "thickest_mixed_layer_angstrom": 0.2, "contact_atoms": 68, "contact_atoms_over_3.6_angstrom_from_the_semiconductors": 32, "structure_from_the_learned_potential": {"lattice_angstrom": [[2.555, 3.613, 0.0], [-7.665, 7.227, 0.0], [1.558, -4.083, 30.327]], "species": ["Be", "Be", "Be", "Be", "Be", "Be", "Be", "Be", "Be", "Be", "Be", "Be", "Be", "Be", "Be", "Be", "Be", "Be", "N", "N", "Be", "Be", "Be", "B", "B", "N", "N", "N", "B", "N", "B", "N", "B", "B", "N", "N", "N", "B", "N", "B", "N", "B", "B", "N", "B", "B", "B", "N", "N", "N", "B", "N", "B", "B", "N", "B", "N", "B", "N", "N", "B", "B", "N", "B", "B", "B", "N", "N", "B", "N", "N", "N", "B", "N", "N", "N", "N", "N", "B", "B", "B", "B", "B", "N", "N", "N", "N", "N", "B", "B", "B", "B", "B", "N", "N", "N", "N", "N", "B", "B", "B", "B", "B", "N", "N", "N", "N", "N", "B", "B", "B", "B", "B", "N", "N", "N", "N", "N", "B", "B", "B", "B", "B", "N", "N", "N", "N", "N", "B", "B", "B", "B", "B", "B", "B", "B", "B", "N", "N", "N", "B", "N", "N", "N", "N", "B", "B", "B", "N", "B", "N", "N", "B", "B", "B", "B", "Be", "Be", "N", "N", "N", "N", "N", "Be", "Be", "Be", "Be", "Be", "Be", "Be", "Be", "Be", "Be", "Be", "Be", "Be", "Be", "Be", "Be", "Be", "Be", "Be", "Be", "Be", "Be", "Be", "Be", "Be", "Be", "Be", "Be", "Be", "Be", "Be", "Be", "Be", "Be", "Be", "Be", "Be", "Be", "Be", "Be", "Be", "Be", "Be", "Be", "Be"], "cartesian_positions_angstrom": [[-3.511, 8.072, -14.11], [-4.786, 6.213, -14.065], [-1.791, 4.688, -14.03], [-0.083, 0.98, -13.972], [1.179, 2.773, -13.834], [-0.215, 6.453, -13.496], [-2.241, 6.715, -13.072], [-0.688, 3.338, -12.846], [-6.268, 7.095, -12.754], [-4.991, 8.929, -12.66], [0.882, 4.929, -12.435], [-3.364, 5.059, -12.54], [-4.144, 7.12, -12.344], [-1.233, 5.175, -11.972], [-5.388, 5.204, -12.01], [0.464, 1.561, -11.646], [-2.653, 3.534, -11.087], [-5.231, 10.518, -11.006], [-3.986, 4.649, -10.994], [-1.073, 1.002, -10.919], [-2.398, 6.958, -10.982], [0.045, 3.788, -10.839], [-5.547, 7.523, -10.827], [-1.227, 1.821, -9.615], [-3.868, 5.424, -9.633], [-2.528, 2.692, -9.609], [0.027, 2.709, -9.549], [-5.155, 6.334, -9.555], [1.288, 1.828, -9.52], [-2.591, 6.272, -9.54], [-1.273, 5.484, -9.552], [-5.082, 9.873, -9.496], [-3.825, 9.197, -9.285], [-2.547, 3.604, -8.334], [-1.266, 4.501, -8.345], [-3.846, 4.486, -8.338], [1.29, 4.511, -8.312], [0.021, 3.617, -8.294], [-3.835, 8.104, -8.3], [-2.55, 7.196, -8.298], [-6.403, 8.111, -8.281], [-0.016, 0.014, -8.251], [-5.124, 7.23, -8.268], [-2.548, 2.709, -7.042], [-1.273, 1.81, -7.033], [-3.827, 5.401, -7.039], [-1.264, 5.42, -7.032], [-2.55, 6.302, -7.026], [0.004, 2.714, -7.02], [-5.106, 6.322, -7.012], [1.275, 1.815, -6.999], [-5.114, 9.942, -6.999], [-3.835, 9.049, -6.966], [-2.549, 3.604, -5.758], [-1.272, 4.512, -5.759], [-2.546, 7.206, -5.746], [-3.831, 4.504, -5.757], [0.003, 3.609, -5.743], [1.28, 4.515, -5.748], [-6.381, 8.129, -5.734], [-5.109, 7.224, -5.734], [0.006, 0.003, -5.727], [-3.827, 8.117, -5.733], [-1.271, 5.414, -4.47], [-1.274, 1.804, -4.466], [-3.828, 5.412, -4.469], [-2.552, 2.706, -4.477], [-2.551, 6.314, -4.472], [1.277, 1.809, -4.458], [0.0, 2.71, -4.468], [-5.106, 6.322, -4.474], [-5.108, 9.935, -4.464], [-3.828, 9.034, -4.454], [-3.832, 8.13, -3.194], [-1.278, 4.517, -3.194], [-3.832, 4.517, -3.194], [-6.387, 8.13, -3.194], [1.278, 4.517, -3.194], [-5.11, 7.227, -3.194], [-2.555, 3.613, -3.194], [-2.555, 7.227, -3.194], [-7.665, 7.227, -3.194], [0.0, 3.613, -3.194], [-5.11, 6.323, -1.916], [-2.555, 2.71, -1.916], [-2.555, 6.323, -1.916], [-5.11, 9.936, -1.916], [0.0, 2.71, -1.916], [-3.832, 9.033, -1.916], [-1.278, 5.42, -1.916], [-3.832, 5.42, -1.916], [-6.387, 9.033, -1.916], [-1.278, 1.807, -1.916], [-3.832, 8.13, -0.639], [-1.278, 4.517, -0.639], [-3.832, 4.517, -0.639], [-6.387, 8.13, -0.639], [1.278, 4.517, -0.639], [-5.11, 7.227, -0.639], [-2.555, 3.613, -0.639], [-2.555, 7.227, -0.639], [-7.665, 7.227, -0.639], [0.0, 3.613, -0.639], [-5.11, 6.323, 0.639], [-2.555, 2.71, 0.639], [-2.555, 6.323, 0.639], [-5.11, 9.936, 0.639], [0.0, 2.71, 0.639], [-3.832, 9.033, 0.639], [-1.278, 5.42, 0.639], [-3.832, 5.42, 0.639], [-6.387, 9.033, 0.639], [-1.278, 1.807, 0.639], [-3.832, 8.13, 1.916], [-1.278, 4.517, 1.916], [-3.832, 4.517, 1.916], [-6.387, 8.13, 1.916], [1.278, 4.517, 1.916], [-5.11, 7.227, 1.916], [-2.555, 3.613, 1.916], [-2.555, 7.227, 1.916], [-7.665, 7.227, 1.916], [0.0, 3.613, 1.916], [-5.11, 6.323, 3.194], [-2.555, 2.71, 3.194], [-2.555, 6.323, 3.194], [-5.11, 9.936, 3.194], [0.0, 2.71, 3.194], [-3.832, 9.033, 3.194], [-1.278, 5.42, 3.194], [-3.832, 5.42, 3.194], [-6.387, 9.033, 3.194], [-1.278, 1.807, 3.194], [-5.111, 7.237, 4.424], [-0.008, 3.621, 4.444], [-0.001, -0.01, 4.455], [-2.55, 7.224, 4.448], [-1.292, 4.504, 4.461], [-6.389, 8.121, 4.474], [-3.824, 8.112, 4.467], [-2.558, 3.594, 4.473], [1.281, 4.506, 4.484], [-3.841, 4.518, 4.504], [-5.104, 9.886, 5.704], [-2.569, 2.653, 5.709], [-3.854, 9.058, 5.699], [1.294, 1.825, 5.738], [-1.266, 5.405, 5.739], [-5.14, 6.32, 5.767], [-1.298, 1.819, 5.773], [-2.551, 6.297, 5.788], [0.002, 2.697, 5.78], [-3.844, 5.423, 5.806], [-5.129, 7.416, 6.77], [-0.007, 3.791, 6.828], [-2.555, 7.366, 6.836], [0.007, 0.117, 6.916], [-2.586, 3.668, 6.984], [-3.844, 8.048, 7.001], [-1.234, 4.515, 7.03], [-6.306, 8.181, 7.078], [-3.933, 4.551, 7.134], [1.208, 4.521, 7.096], [-1.22, 5.105, 8.534], [1.126, 1.713, 8.549], [-3.734, 8.081, 8.638], [-3.807, 4.988, 8.839], [-1.34, 1.285, 8.76], [-0.434, 3.161, 9.617], [-2.289, 6.638, 9.663], [-6.431, 6.733, 9.771], [-2.647, 2.804, 9.949], [-5.15, 8.561, 10.041], [1.657, 3.171, 10.289], [-4.312, 6.694, 10.38], [0.368, 1.346, 10.41], [-3.036, 8.52, 10.465], [-1.654, 4.742, 10.488], [-3.963, 4.087, 11.507], [-1.125, 2.345, 11.594], [0.172, 4.114, 11.574], [-2.81, 5.932, 11.744], [-4.508, 9.512, 11.758], [-5.788, 7.658, 11.778], [-4.924, 5.836, 12.365], [-3.678, 7.685, 12.392], [1.018, 2.291, 12.304], [-1.979, 4.108, 12.431], [-0.268, 0.495, 12.298], [-0.715, 5.865, 12.258], [-6.421, 6.803, 13.648], [-5.137, 8.625, 13.693], [-0.488, 3.148, 13.592], [-3.458, 4.988, 13.691], [0.78, 4.993, 13.503], [-2.158, 6.782, 13.644], [-4.286, 6.802, 14.363], [-3.006, 8.608, 14.378], [1.678, 3.245, 14.276], [-1.298, 4.95, 14.356], [0.419, 1.415, 14.319], [-2.625, 3.169, 14.246], [-5.782, 7.685, 15.718], [-4.528, 9.545, 15.54], [0.136, 3.83, 15.662], [-2.833, 5.841, 15.655], [-1.267, 2.14, 15.362], [-4.098, 4.028, 15.677]]}, "structure_relaxed_in_r2scan": {"lattice_angstrom": [[2.555, 3.613, 0.0], [-7.665, 7.227, 0.0], [1.526, -4.13, 30.286]], "species": ["Be", "Be", "Be", "Be", "Be", "Be", "Be", "Be", "Be", "Be", "Be", "Be", "Be", "Be", "Be", "Be", "Be", "Be", "N", "N", "Be", "Be", "Be", "B", "B", "N", "N", "N", "B", "N", "B", "N", "B", "B", "N", "N", "N", "B", "N", "B", "N", "B", "B", "N", "B", "B", "B", "N", "N", "N", "B", "N", "B", "B", "N", "B", "N", "B", "N", "N", "B", "B", "N", "B", "B", "B", "N", "N", "B", "N", "N", "N", "B", "N", "N", "N", "N", "N", "B", "B", "B", "B", "B", "N", "N", "N", "N", "N", "B", "B", "B", "B", "B", "N", "N", "N", "N", "N", "B", "B", "B", "B", "B", "N", "N", "N", "N", "N", "B", "B", "B", "B", "B", "N", "N", "N", "N", "N", "B", "B", "B", "B", "B", "N", "N", "N", "N", "N", "B", "B", "B", "B", "B", "B", "B", "B", "B", "N", "N", "N", "B", "N", "N", "N", "N", "B", "B", "B", "N", "B", "N", "N", "B", "B", "B", "B", "Be", "Be", "N", "N", "N", "N", "N", "Be", "Be", "Be", "Be", "Be", "Be", "Be", "Be", "Be", "Be", "Be", "Be", "Be", "Be", "Be", "Be", "Be", "Be", "Be", "Be", "Be", "Be", "Be", "Be", "Be", "Be", "Be", "Be", "Be", "Be", "Be", "Be", "Be", "Be", "Be", "Be", "Be", "Be", "Be", "Be", "Be", "Be", "Be", "Be", "Be"], "cartesian_positions_angstrom": [[-3.484, 8.068, -14.118], [-4.731, 6.202, -14.079], [-1.777, 4.688, -14.046], [-0.033, 0.994, -13.941], [1.226, 2.787, -13.886], [-0.169, 6.49, -13.427], [-2.249, 6.68, -13.102], [-0.618, 3.32, -12.87], [-6.267, 7.046, -12.757], [-5.001, 8.892, -12.661], [0.883, 4.948, -12.415], [-3.35, 5.043, -12.52], [-4.121, 7.109, -12.347], [-1.218, 5.156, -11.971], [-5.37, 5.175, -12.023], [0.457, 1.54, -11.65], [-2.623, 3.586, -11.029], [-5.271, 10.485, -11.017], [-3.986, 4.647, -10.992], [-1.074, 1.002, -10.923], [-2.382, 6.946, -10.996], [0.056, 3.769, -10.863], [-5.554, 7.475, -10.848], [-1.226, 1.839, -9.624], [-3.867, 5.442, -9.646], [-2.523, 2.708, -9.605], [0.028, 2.721, -9.546], [-5.162, 6.361, -9.563], [1.284, 1.847, -9.522], [-2.582, 6.278, -9.552], [-1.262, 5.468, -9.6], [-5.089, 9.878, -9.501], [-3.828, 9.209, -9.291], [-2.544, 3.615, -8.35], [-1.262, 4.512, -8.342], [-3.849, 4.503, -8.343], [1.292, 4.524, -8.311], [0.016, 3.625, -8.309], [-3.822, 8.114, -8.302], [-2.541, 7.197, -8.323], [-6.392, 8.125, -8.281], [-0.01, 0.025, -8.265], [-5.118, 7.245, -8.271], [-2.553, 2.713, -7.044], [-1.275, 1.815, -7.035], [-3.828, 5.402, -7.045], [-1.274, 5.422, -7.052], [-2.559, 6.314, -7.026], [0.004, 2.718, -7.018], [-5.106, 6.324, -7.009], [1.271, 1.822, -7.006], [-5.109, 9.943, -6.993], [-3.831, 9.05, -6.982], [-2.549, 3.611, -5.765], [-1.277, 4.524, -5.76], [-2.554, 7.22, -5.753], [-3.832, 4.507, -5.756], [-0.003, 3.621, -5.754], [1.274, 4.527, -5.742], [-6.384, 8.142, -5.734], [-5.111, 7.23, -5.736], [-0.002, 0.018, -5.732], [-3.834, 8.134, -5.742], [-1.274, 5.421, -4.475], [-1.276, 1.813, -4.468], [-3.827, 5.416, -4.476], [-2.553, 2.714, -4.476], [-2.553, 6.322, -4.474], [1.272, 1.817, -4.459], [-0.002, 2.722, -4.472], [-5.105, 6.323, -4.469], [-5.11, 9.942, -4.468], [-3.83, 9.038, -4.46], [-3.832, 8.13, -3.194], [-1.278, 4.517, -3.194], [-3.832, 4.517, -3.194], [-6.387, 8.13, -3.194], [1.278, 4.517, -3.194], [-5.11, 7.227, -3.194], [-2.555, 3.613, -3.194], [-2.555, 7.227, -3.194], [-7.665, 7.227, -3.194], [0.0, 3.613, -3.194], [-5.11, 6.323, -1.916], [-2.555, 2.71, -1.916], [-2.555, 6.323, -1.916], [-5.11, 9.936, -1.916], [0.0, 2.71, -1.916], [-3.832, 9.033, -1.916], [-1.278, 5.42, -1.916], [-3.832, 5.42, -1.916], [-6.387, 9.033, -1.916], [-1.278, 1.807, -1.916], [-3.832, 8.13, -0.639], [-1.278, 4.517, -0.639], [-3.832, 4.517, -0.639], [-6.387, 8.13, -0.639], [1.278, 4.517, -0.639], [-5.11, 7.227, -0.639], [-2.555, 3.613, -0.639], [-2.555, 7.227, -0.639], [-7.665, 7.227, -0.639], [0.0, 3.613, -0.639], [-5.11, 6.323, 0.639], [-2.555, 2.71, 0.639], [-2.555, 6.323, 0.639], [-5.11, 9.936, 0.639], [0.0, 2.71, 0.639], [-3.832, 9.033, 0.639], [-1.278, 5.42, 0.639], [-3.832, 5.42, 0.639], [-6.387, 9.033, 0.639], [-1.278, 1.807, 0.639], [-3.832, 8.13, 1.916], [-1.278, 4.517, 1.916], [-3.832, 4.517, 1.916], [-6.387, 8.13, 1.916], [1.278, 4.517, 1.916], [-5.11, 7.227, 1.916], [-2.555, 3.613, 1.916], [-2.555, 7.227, 1.916], [-7.665, 7.227, 1.916], [0.0, 3.613, 1.916], [-5.11, 6.323, 3.194], [-2.555, 2.71, 3.194], [-2.555, 6.323, 3.194], [-5.11, 9.936, 3.194], [0.0, 2.71, 3.194], [-3.832, 9.033, 3.194], [-1.278, 5.42, 3.194], [-3.832, 5.42, 3.194], [-6.387, 9.033, 3.194], [-1.278, 1.807, 3.194], [-5.114, 7.245, 4.439], [-0.001, 3.622, 4.468], [-0.001, -0.001, 4.462], [-2.55, 7.229, 4.474], [-1.279, 4.513, 4.461], [-6.39, 8.133, 4.465], [-3.825, 8.128, 4.467], [-2.549, 3.604, 4.476], [1.284, 4.511, 4.476], [-3.838, 4.523, 4.492], [-5.097, 9.902, 5.699], [-2.556, 2.679, 5.703], [-3.85, 9.059, 5.735], [1.29, 1.841, 5.741], [-1.254, 5.427, 5.747], [-5.133, 6.331, 5.762], [-1.299, 1.822, 5.786], [-2.552, 6.31, 5.786], [0.001, 2.704, 5.785], [-3.834, 5.426, 5.815], [-5.122, 7.421, 6.778], [-0.004, 3.758, 6.903], [-2.535, 7.319, 6.926], [0.011, 0.116, 6.92], [-2.571, 3.694, 6.965], [-3.837, 8.053, 7.004], [-1.227, 4.549, 7.003], [-6.303, 8.194, 7.064], [-3.917, 4.573, 7.107], [1.218, 4.535, 7.081], [-1.281, 5.158, 8.463], [1.06, 1.798, 8.464], [-3.664, 8.086, 8.605], [-3.758, 4.93, 8.784], [-1.387, 1.281, 8.726], [-0.43, 3.168, 9.489], [-2.314, 6.659, 9.55], [-6.439, 6.726, 9.745], [-2.686, 2.93, 9.884], [-5.17, 8.555, 9.962], [1.661, 3.171, 10.21], [-4.345, 6.684, 10.292], [0.384, 1.346, 10.346], [-3.075, 8.514, 10.44], [-1.592, 4.778, 10.397], [-3.995, 4.094, 11.42], [-1.142, 2.332, 11.457], [0.163, 4.093, 11.484], [-2.825, 5.935, 11.642], [-4.531, 9.501, 11.725], [-5.791, 7.654, 11.735], [-4.942, 5.83, 12.286], [-3.69, 7.677, 12.373], [1.018, 2.287, 12.239], [-1.991, 4.097, 12.331], [-0.269, 0.505, 12.219], [-0.726, 5.87, 12.159], [-6.429, 6.795, 13.6], [-5.158, 8.612, 13.645], [-0.519, 3.105, 13.511], [-3.476, 4.963, 13.606], [0.735, 4.963, 13.387], [-2.178, 6.755, 13.576], [-4.285, 6.791, 14.322], [-3.014, 8.578, 14.316], [1.67, 3.262, 14.2], [-1.306, 4.923, 14.298], [0.432, 1.424, 14.286], [-2.644, 3.141, 14.16], [-5.795, 7.648, 15.673], [-4.561, 9.5, 15.486], [0.126, 3.747, 15.602], [-2.84, 5.791, 15.6], [-1.305, 2.053, 15.253], [-4.107, 3.969, 15.618]]}}], "notes_on_the_results": {"notes": ["in cell 4 the two interfaces together hold much more N than the semiconductor's formula gives, as the search could add and remove atoms; a real contact with less N to draw on could have another barrier", "the search could add or remove atoms at the chemical potentials given, as if from a reservoir, and the interface energy includes what that gained; had the two crystals been their only source, with pure elements left over, the same cells would give 3.51 J/m², or less if those elements reacted in turn"]}, "run_times": ["structure search with the learned potential PET-MAD, 6 runs (163 to 257 atoms): 772 to 1,779 s each on 16 vCPUs (AMD EPYC, Intel Xeon).", "r²SCAN relaxation in our DFT code, 4 runs (163 to 257 atoms): 234 to 386 s each on 16 vCPUs (AMD EPYC, Intel Xeon).", "r²SCAN single point in our DFT code (163 atoms): 697 s on 16 vCPUs (AMD EPYC).", "r²SCAN single point in our DFT code, 3 runs (208 to 257 atoms): 100 to 110 s each on 16 vCPUs (AMD EPYC)."]}